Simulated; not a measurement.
{"title": "On α-AlF₃(01-12) at its fivefold site, SiBr₄ hands one Br to one Al atom, and leaves with one of the surface's halogen atoms", "sort": "barrier of a ligand exchange", "process": "A model of a step in thermal atomic layer etching. Materials and reagents are varied systematically, so this pair needn't be a known or workable etch.", "equation": "F* + SiBr₄ → Br* + SiFBr₃", "notation": "A star marks what is bound to the surface. Each gas is the one written molecule, though some would condense or form dimers, as those of Al and Ga do strongly.", "surface": "α-AlF₃(01-12) at its fivefold site. The reacting atom is one of the top Al atoms, chosen for its low coordination. It starts with 5 F as neighbours, of which no F is terminal. Only paths that hand the ligand to that atom were searched.", "series": [{"series": "On fluorides and fluorinated surfaces, SiBr₄ hands one Br to a metal atom, and leaves with one of the surface's halogen atoms", "what_changes": "the surface", "here": "α-AlF₃(01-12) at its fivefold site"}, {"series": "On surfaces of AlF₃, SiBr₄ hands one Br to a metal atom, and leaves with one of the surface's halogen atoms", "what_changes": "the face or the site", "here": "α-AlF₃(01-12) at its fivefold site"}, {"series": "On the fivefold site of the (01-12) face of a trifluoride of corner-sharing octahedra, SiBr₄ hands one Br to a metal atom, and leaves with one of the surface's halogen atoms", "what_changes": "the compound", "here": "AlF₃"}, {"series": "On α-AlF₃(01-12) at its fivefold site, a reagent hands one Br to one Al atom, and leaves with one of the surface's halogen atoms", "what_changes": "the reagent", "here": "SiBr₄"}, {"series": "On α-AlF₃(01-12) at its fivefold site, SiL₄ hands one L to one Al atom, and leaves with one of the surface's halogen atoms", "what_changes": "the ligand L", "here": "Br"}], "method": {"slab": "The slab was cut from the crystal, at r²SCAN+rVV10's lattice, as a stoichiometric and nonpolar one whose ending the learned potential PET-MAD chose. Both its sides were relaxed in r²SCAN+rVV10 before its lowest atoms were held. For this record DFT relaxed all but the 56 held atoms of the slab's 192 (Al₄₈F₁₄₄), in a periodic cell of 13.87 by 13.87 Å at 88° (1.92 nm²) that is 27.5 Å high.", "dft": "Plane-wave PAW DFT, with a cutoff of 570 eV (around which the plane waves fade out), the Γ point alone, Gaussian smearing of 0.02 eV and a dipole correction. Each gas is one molecule in a box, at the same cutoff. Structures were converged on r²SCAN+rVV10's own forces, to 0.03 eV/Å unless a doubt says otherwise, by our optimiser, in which a learned potential only chooses the next point. Each energy is then a single point with a search for lower electronic states, magnetic ones included. The values in HSE06-D3(BJ), rev-vdW-DF2, RPBE and ωB97M-V are such single points on r²SCAN+rVV10's structures, and not those methods' own minima or saddles. RPBE has no dispersion term, so can put a state that dispersion binds, as it does a large adsorbed molecule, far too high.", "search": "Paths were searched with the potential PET-MAD (PET-MAD-S 1.6, learned from r²SCAN without spin), with D3(BJ) added. From 64 choices of reacting atoms it relaxed 206 poses with the bonds half made, tried to climb from 35 of them to saddles, and drove the bonds from 20 other starts, and found 32 paths, repeats included. The choices were of these sorts: Si goes to a terminal F that isn't bonded to that Al atom; Si goes to a bridging F of the same Al atom; Si goes to a bridging F that isn't bonded to that Al atom. 3 of the lowest paths were then tried in DFT. The record gives one that runs downhill from the gas if there is one, and otherwise the lowest, preferring those without side reactions. Each saddle has a negative curvature in DFT, and was followed down on both sides. A lower path, or another reaction altogether, may exist. Any barrier between the gas and the path's start wasn't searched for in DFT. Where a path's products lie above its saddle, it was ranked mostly by their energy in the potential. The chosen path began with the reagent's centre already on the anion, so DFT also sought the way there, by drawing that bond apart. The given path starts with the steps that it found. The potential also searched for deeper bound states, from about 30 starts in which the ligand had already passed.", "zero_point_terms": "They are harmonic, from the vibrations of 13 atoms at and around the reacting bonds, with all the others held.", "warnings": "The optimiser's points go through the program's interface for dynamics, which can warn of a trajectory's energy whenever the search jumps to an unrelated structure. A real change of electronic state at a given structure shows against its single point, and is then listed as a doubt."}, "known_errors": ["This sort missed our check against the temperatures at which chlorosilanes begin to exchange Cl for F on fluoride powders, which tests only an order. Over 14 cases, the path's highest point over the free reagent in r²SCAN+rVV10 put 16 of 22 like pairs (73%) in the measured order, where the mark was 75% and chance gives 50%. No other reagent or sort of surface was tested. Si(CH₃)₄, which doesn't react, lay above SiCl₄ on 5 of the 5 fluorides that have both values, where the mark was 5 of 6. No single step's measured barrier was found.", "A search with twice the effort and another seed led DFT to a highest saddle or a product over 0.1 eV lower in 8 of 28 repeated cases (by up to 1.19 eV), and to another sort of outcome in 3. On bare oxides alone, it found a lower one in 4 of 7. A finer k-mesh changed 14 cases' energies by 0.003 eV on average (0.4% of their mean size), and by at most 0.01.", "Molecules and crystals passed our check of the changes between like cases, against measured or tabulated enthalpies, which include the vibrations that these energies lack. r²SCAN+rVV10's mean errors, with their shares of the enthalpies' mean size, were 0.17 eV (5%) for 19 sublimations of halides, 0.10 eV (9%) for 13 gaseous dimers and adducts, 0.31 eV (33%) for 9 gas reactions that each exchange two to four F for Cl (half of it from InF₃ alone) and 0.33 eV (35%) for 4 reactions that form gaseous acetylacetonates. In the first two groups its values mostly lie above the enthalpies. On r²SCAN+rVV10's structures the four shares were 4, 8, 50 and 52% in HSE06-D3(BJ); 11, 10, 39 and 46% in rev-vdW-DF2; 43, 42, 41 and 53% in RPBE; 4, 5, 35 and 24% in ωB97M-V.", "Energies are electronic ones, extrapolated to no smearing, with no zero-point, thermal or entropy terms and no spin–orbit coupling. They hold for this slab and coverage, and the slab's size wasn't varied for this case."], "reacting_bonds": {"site_and_mechanism": "Si goes to a terminal F that isn't bonded to that Al atom", "bonds_to_form": ["Br194–Al16", "Si193–F183"], "bonds_to_break": ["Si193–Br194"]}, "outcome": "Two saddles were found on the path. This path's largest rise is from intermediate 1 to the products apart. Off this path, a larger rise is the leaving molecule's desorption (with any later settling of the surface), after the exchange, from the most strongly bound state that a separate search found.", "values": [{"quantity": "barrier", "definition": "The energy of saddle 2 less that of intermediate 1. It's the path's largest rise from a minimum to a later saddle. Each method takes its own largest such value, among the sound states that it calculated, so in rev-vdW-DF2 and RPBE it's from the path's start to saddle 2.", "eV": {"r²SCAN+rVV10": 0.24, "HSE06-D3(BJ)": 0.25, "rev-vdW-DF2": 0.3, "RPBE": 0.86, "ωB97M-V": 0.15}, "agreement": "The slab's 4 methods with dispersion span 0.15 eV, or 62% of r²SCAN+rVV10's value.", "zero_point_term_to_add_eV": {"r²SCAN+rVV10": 0.0}}, {"quantity": "saddle's energy from the gas", "definition": "The energy of saddle 2 less that of the reactants apart. It's negative where the saddle lies below the gas's level.", "eV": {"r²SCAN+rVV10": -0.51, "HSE06-D3(BJ)": -0.41, "rev-vdW-DF2": -0.19, "RPBE": 1.24, "ωB97M-V": -0.54}, "agreement": "The slab's 4 methods with dispersion agree on the sign, and span 0.35 eV, or 69% of r²SCAN+rVV10's value. RPBE, without dispersion, has the opposite sign to r²SCAN+rVV10.", "zero_point_term_to_add_eV": {"r²SCAN+rVV10": 0.02}}, {"quantity": "reverse barrier", "definition": "The energy of saddle 1 less that of intermediate 1. It's the largest such rise on the way back from the path's end. Each method takes its own largest such value, among the sound states that it calculated, so in RPBE it's from the path's end to saddle 2.", "eV": {"r²SCAN+rVV10": 0.18, "HSE06-D3(BJ)": 0.12, "rev-vdW-DF2": 0.1, "RPBE": 0.04, "ωB97M-V": 0.14}, "agreement": "The slab's 4 methods with dispersion span 0.08 eV, or 44% of r²SCAN+rVV10's value.", "zero_point_term_to_add_eV": {"r²SCAN+rVV10": -0.01}}, {"quantity": "largest rise", "definition": "Each method's own largest rise from one state to a later one, between the reactants and the products, among the path's states that it calculated. In r²SCAN+rVV10 it's from intermediate 1 to the products apart.", "eV": {"r²SCAN+rVV10": 0.58, "HSE06-D3(BJ)": 0.5, "rev-vdW-DF2": 0.39, "RPBE": 1.24, "ωB97M-V": 0.49}, "agreement": "The slab's 4 methods with dispersion span 0.19 eV, or 33% of r²SCAN+rVV10's value.", "zero_point_term_to_add_eV": {"r²SCAN+rVV10": -0.02}}, {"quantity": "adsorption energy", "definition": "The energy of intermediate 1 less that of the reactants apart. It's negative where the gas binds. That state is a chemically bound adduct, with Si193–F183 formed. Only places near the reacting sites were searched.", "eV": {"r²SCAN+rVV10": -0.75, "HSE06-D3(BJ)": -0.66, "rev-vdW-DF2": -0.46, "RPBE": 0.94, "ωB97M-V": -0.69}, "agreement": "The slab's 4 methods with dispersion agree on the sign, and span 0.29 eV, or 39% of r²SCAN+rVV10's value. RPBE, without dispersion, has the opposite sign to r²SCAN+rVV10.", "zero_point_term_to_add_eV": {"r²SCAN+rVV10": 0.02}}, {"quantity": "reaction energy", "definition": "The energy of the products apart less that of the reactants apart. It's negative where the step releases energy. The surface after was relaxed from this path's end, and may not be in its lowest form.", "eV": {"r²SCAN+rVV10": -0.17, "HSE06-D3(BJ)": -0.17, "rev-vdW-DF2": -0.1, "RPBE": 0.02, "ωB97M-V": -0.21}, "agreement": "The slab's 4 methods with dispersion agree on the sign, and span 0.11 eV, or 65% of r²SCAN+rVV10's value.", "zero_point_term_to_add_eV": {"r²SCAN+rVV10": 0.0}}, {"quantity": "reaction energy before anything leaves", "definition": "The energy of the path's end less that of the reactants apart.", "eV": {"r²SCAN+rVV10": -0.52, "HSE06-D3(BJ)": -0.43, "rev-vdW-DF2": -0.19, "RPBE": 1.21, "ωB97M-V": -0.56}, "agreement": "The slab's 4 methods with dispersion agree on the sign, and span 0.37 eV, or 71% of r²SCAN+rVV10's value. RPBE, without dispersion, has the opposite sign to r²SCAN+rVV10.", "zero_point_term_to_add_eV": {"r²SCAN+rVV10": 0.02}}, {"quantity": "desorption energy of what leaves", "definition": "The energy of the products apart less that of the path's end. It includes the surface's relaxation afterwards, and no barrier to it was searched for.", "eV": {"r²SCAN+rVV10": 0.35, "HSE06-D3(BJ)": 0.26, "rev-vdW-DF2": 0.09, "RPBE": -1.19, "ωB97M-V": 0.36}, "agreement": "The slab's 4 methods with dispersion agree on the sign, and span 0.27 eV, or 77% of r²SCAN+rVV10's value. RPBE, without dispersion, has the opposite sign to r²SCAN+rVV10.", "zero_point_term_to_add_eV": {"r²SCAN+rVV10": -0.02}}, {"quantity": "energy of the deepest bound state that a separate search found", "definition": "From the reactants apart. The potential proposed it, and DFT relaxed it. The way into it wasn't calculated. In it the exchange is done, and the molecule that is to leave is still adsorbed. It has the bonds Al16–F183 1.93, Al45–Br194 2.33, F183–Si193 1.67, Si193–Br195 2.16, Si193–Br196 2.16 and Si193–Br197 2.16 Å.", "eV": {"r²SCAN+rVV10": -1.25, "HSE06-D3(BJ)": -1.21, "rev-vdW-DF2": -0.95, "RPBE": 0.18, "ωB97M-V": -1.3}, "agreement": "The slab's 4 methods with dispersion agree on the sign, and span 0.35 eV, or 28% of r²SCAN+rVV10's value. RPBE, without dispersion, has the opposite sign to r²SCAN+rVV10."}, {"quantity": "rise from that state", "definition": "The energy of the leaving gas and the surface after the step, less that state's. It is the leaving molecule's desorption (with any later settling of the surface), after the exchange, from the most strongly bound state that a separate search found. It matters only if the molecule reaches that state. The other values count from the path's own states.", "eV": {"r²SCAN+rVV10": 1.08, "HSE06-D3(BJ)": 1.04, "rev-vdW-DF2": 0.85, "RPBE": -0.16, "ωB97M-V": 1.09}, "agreement": "The slab's 4 methods with dispersion span 0.24 eV, or 22% of r²SCAN+rVV10's value. RPBE, without dispersion, has the opposite sign to r²SCAN+rVV10."}], "rate_constants": {"about": "log₁₀ of rates in s⁻¹ over one saddle at one site, by harmonic transition-state theory. Each takes its method's energies, and r²SCAN+rVV10's quantum vibrations of the atoms that the zero-point terms cover, with those under 50 cm⁻¹ raised to that. The spread is that of the methods with dispersion. It isn't the whole error, since tunnelling, other paths, anharmonic motion and the other atoms' entropy are left out. None is given where a barrier is too low for the theory, or from a molecule that the method binds by under 3kT. They haven't been checked against measurements, and aren't rates of growth or etching.", "tables": [{"of": "From the gas over saddle 2. It's for a free site and an ideal gas at 1 Torr, and holds while adsorbed molecules mostly desorb again. None is given where they would mostly fill the site. The products lie above this saddle, so the whole step can be far slower.", "rates": [{"celsius": 150, "log10_per_second": {"r²SCAN+rVV10": null, "HSE06-D3(BJ)": 3.8, "rev-vdW-DF2": 1.2, "RPBE": -15.9, "ωB97M-V": null}}, {"celsius": 250, "log10_per_second": {"r²SCAN+rVV10": 4.0, "HSE06-D3(BJ)": 3.1, "rev-vdW-DF2": 0.9, "RPBE": -12.9, "ωB97M-V": 4.3}, "spread_in_decades": 3.4}, {"celsius": 350, "log10_per_second": {"r²SCAN+rVV10": 3.4, "HSE06-D3(BJ)": 2.6, "rev-vdW-DF2": 0.8, "RPBE": -10.8, "ωB97M-V": 3.6}, "spread_in_decades": 2.8}]}, {"of": "From intermediate 1 over saddle 2. The molecule can desorb instead, so this doesn't rank gases by how readily they react. The products lie above this saddle, so the whole step can be far slower.", "rates": [{"celsius": 150, "log10_per_second": {"r²SCAN+rVV10": 9.8, "HSE06-D3(BJ)": 9.6, "rev-vdW-DF2": 9.4, "RPBE": null, "ωB97M-V": 10.8}, "spread_in_decades": 1.4}, {"celsius": 250, "log10_per_second": {"r²SCAN+rVV10": 10.4, "HSE06-D3(BJ)": 10.2, "rev-vdW-DF2": 10.0, "RPBE": null, "ωB97M-V": 11.2}, "spread_in_decades": 1.2}, {"celsius": 350, "log10_per_second": {"r²SCAN+rVV10": 10.7, "HSE06-D3(BJ)": 10.6, "rev-vdW-DF2": 10.4, "RPBE": null, "ωB97M-V": 11.4}, "spread_in_decades": 1.0}]}, {"of": "Backwards from intermediate 1 over saddle 1. The molecule can desorb instead, so this doesn't rank gases by how readily they react.", "rates": [{"celsius": 150, "log10_per_second": {"r²SCAN+rVV10": 10.6, "HSE06-D3(BJ)": 11.3, "rev-vdW-DF2": 11.6, "RPBE": null, "ωB97M-V": 11.1}, "spread_in_decades": 1.0}, {"celsius": 250, "log10_per_second": {"r²SCAN+rVV10": 11.0, "HSE06-D3(BJ)": 11.5, "rev-vdW-DF2": 11.8, "RPBE": null, "ωB97M-V": 11.4}, "spread_in_decades": 0.8}, {"celsius": 350, "log10_per_second": {"r²SCAN+rVV10": 11.3, "HSE06-D3(BJ)": 11.7, "rev-vdW-DF2": 12.0, "RPBE": null, "ωB97M-V": 11.6}, "spread_in_decades": 0.7}]}]}, "notes": ["Once the gas had left, the ligand moved to another atom, from Al16 to Al45."], "states": {"about": "All of these are r²SCAN+rVV10's, unless a key names another method. An atom's number is its place in the cell, and a bonded neighbour is any atom within about 1.3 times the sum of the covalent radii, which at a saddle can be a mere contact. Energies count from the surface before the step, with any arriving gas far away. An imaginary wavenumber is from DFT's curvature along a direction that the optimiser's model gave, so its size is a lower limit. A slab's gap and edges are those of the whole thin slab at its k-points, surface states and underside included, so they aren't the material's own. Where a molecule has no bound empty level, its LUMO is a state of its box. The dipole is the whole cell's, and is positive where its positive end is on top.", "in_order": [{"state": "the surface before the step", "is": "a minimum", "bonded_neighbours_Å": {"Al16": "F102 1.73, F103 1.75, F101 1.76, F100 1.76, F104 1.76", "F183": "Al45 1.66"}, "bader_charges_e": {"Al16": 2.66, "F183": -0.87}, "gap_eV": {"r²SCAN+rVV10": 6.76, "HSE06-D3(BJ)": 8.19}, "band_edges_from_the_vacuum_eV": {"r²SCAN+rVV10": {"highest_filled": -10.18, "lowest_empty": -3.42}, "HSE06-D3(BJ)": {"highest_filled": -11.36, "lowest_empty": -3.17}}, "dipole_e_Å": 0.0}, {"state": "the arriving gas", "is": "a molecule of SiBr₄", "lengths_Å": {"Si193–Br194": 2.19}, "bonded_neighbours_Å": {"Si193": "Br196 2.19, Br195 2.19, Br194 2.19, Br197 2.19", "Br194": "Si193 2.19"}, "bader_charges_e": {"Si193": 2.72, "Br194": -0.68}, "homo_lumo_gap_eV": {"r²SCAN+rVV10": 5.37, "HSE06-D3(BJ)": 6.11}}, {"state": "the path's start", "is": "a minimum", "energy_eV": -0.66, "lengths_Å": {"Br194–Al16": 4.08, "Si193–F183": 3.01, "Si193–Br194": 2.18}, "bonded_neighbours_Å": {"Al16": "F102 1.73, F103 1.75, F100 1.76, F101 1.76, F104 1.77", "F183": "Al45 1.67", "Si193": "Br196 2.18, Br194 2.18, Br195 2.19, Br197 2.27", "Br194": "Si193 2.18"}, "bader_charges_e": {"Al16": 2.66, "F183": -0.88, "Si193": 2.71, "Br194": -0.64, "sum over the atoms from the gas": 0.09}, "gap_eV": {"r²SCAN+rVV10": 4.83, "HSE06-D3(BJ)": 5.62}, "dipole_e_Å": 0.55, "other_bonds_since_the_reactants": "Al44–Br197 formed"}, {"state": "saddle 1", "is": "a saddle", "energy_eV": -0.57, "lengths_Å": {"Br194–Al16": 3.05, "Si193–F183": 2.51, "Si193–Br194": 2.26}, "angles_deg": {"Si193–Br194–Al16": 125, "Br194–Si193–F183": 75}, "imaginary_wavenumber_per_cm": 18, "bonded_neighbours_Å": {"Al16": "F101 1.75, F102 1.75, F103 1.76, F100 1.77, F104 1.77", "F183": "Al45 1.69", "Si193": "Br196 2.18, Br195 2.19, Br194 2.26, Br197 2.30", "Br194": "Si193 2.26"}, "bader_charges_e": {"Al16": 2.65, "F183": -0.88, "Si193": 2.66, "Br194": -0.63}, "gap_eV": {"r²SCAN+rVV10": 4.18, "HSE06-D3(BJ)": 4.99}, "dipole_e_Å": 0.62, "other_bonds_since_the_reactants": "Al44–Br197 formed"}, {"state": "intermediate 1", "is": "a minimum", "energy_eV": -0.75, "lengths_Å": {"Br194–Al16": 2.62, "Si193–F183": 1.79, "Si193–Br194": 2.42}, "bonded_neighbours_Å": {"Al16": "F101 1.77, F103 1.77, F104 1.79, F102 1.80, F100 1.81, Br194 2.62", "F183": "Si193 1.79, Al45 1.80", "Si193": "F183 1.79, Br196 2.19, Br195 2.22, Br197 2.42, Br194 2.42", "Br194": "Si193 2.42, Al16 2.62"}, "bader_charges_e": {"Al16": 2.64, "F183": -0.92, "Si193": 2.69, "Br194": -0.63}, "gap_eV": {"r²SCAN+rVV10": 3.8, "HSE06-D3(BJ)": 4.6}, "dipole_e_Å": 0.6, "other_bonds_since_the_reactants": "Al44–Br197 formed"}, {"state": "saddle 2", "is": "a saddle", "energy_eV": -0.51, "lengths_Å": {"Br194–Al16": 2.39, "Si193–F183": 1.68, "Si193–Br194": 3.18}, "angles_deg": {"Si193–Br194–Al16": 107, "Br194–Si193–F183": 65}, "imaginary_wavenumber_per_cm": 46, "bonded_neighbours_Å": {"Al16": "F103 1.78, F101 1.80, F104 1.82, F100 1.86, F102 1.87, Br194 2.39", "F183": "Si193 1.68, Al45 1.88", "Si193": "F183 1.68, Br195 2.15, Br196 2.16, Br197 2.25", "Br194": "Al16 2.39"}, "bader_charges_e": {"Al16": 2.62, "F183": -0.93, "Si193": 2.85, "Br194": -0.73}, "gap_eV": {"r²SCAN+rVV10": 3.72, "HSE06-D3(BJ)": 4.49}, "dipole_e_Å": 0.87, "other_bonds_since_the_reactants": "Al44–Br197 formed"}, {"state": "the path's end", "is": "a minimum", "energy_eV": -0.52, "lengths_Å": {"Br194–Al16": 2.36, "Si193–F183": 1.68, "Si193–Br194": 3.41}, "bonded_neighbours_Å": {"Al16": "F103 1.78, F101 1.81, F104 1.82, F100 1.87, F102 1.88, Br194 2.36", "F183": "Si193 1.68, Al45 1.91", "Si193": "F183 1.68, Br195 2.14, Br196 2.16, Br197 2.21", "Br194": "Al16 2.36"}, "bader_charges_e": {"Al16": 2.62, "F183": -0.92, "Si193": 2.88, "Br194": -0.76}, "gap_eV": {"r²SCAN+rVV10": 3.73, "HSE06-D3(BJ)": 4.52}, "dipole_e_Å": 0.89, "other_bonds_since_the_reactants": "Al44–Br197 formed"}, {"state": "the surface after the step", "is": "a minimum", "lengths_Å": {"Br194–Al16": 4.03}, "bonded_neighbours_Å": {"Al16": "F102 1.73, F101 1.75, F103 1.76, F104 1.76, F100 1.77", "Br194": "Al45 2.31"}, "bader_charges_e": {"Al16": 2.66, "Br194": -0.78}, "gap_eV": {"r²SCAN+rVV10": 4.68, "HSE06-D3(BJ)": 5.49}, "band_edges_from_the_vacuum_eV": {"r²SCAN+rVV10": {"highest_filled": -8.11, "lowest_empty": -3.43}, "HSE06-D3(BJ)": {"highest_filled": -8.67, "lowest_empty": -3.18}}, "dipole_e_Å": -0.01, "other_bonds_since_the_reactants": "Al45–Br194 formed"}, {"state": "the leaving gas", "is": "a molecule of SiBr₃F", "lengths_Å": {"Si193–F183": 1.58}, "bonded_neighbours_Å": {"F183": "Si193 1.58", "Si193": "F183 1.58, Br197 2.18, Br195 2.18, Br196 2.18"}, "bader_charges_e": {"F183": -0.86, "Si193": 2.94}, "homo_lumo_gap_eV": {"r²SCAN+rVV10": 5.86, "HSE06-D3(BJ)": 6.57}}]}, "structures": {"about": "Positions in Å of the reacting groups and the atoms that hold them, with the vacuum along +z. The minima and saddles are r²SCAN+rVV10's. The slab is periodic in its plane, so two bonded atoms may be printed a cell apart.", "the path's start": "Al16 10.92 3.89 14.53; Al44 14.54 7.30 14.68; Al45 14.44 3.83 14.91; F100 12.66 4.10 14.49; F101 10.75 5.54 15.10; F102 10.52 4.20 12.88; F103 9.30 3.55 15.11; F104 11.20 2.15 14.40; F183 14.21 4.17 16.53; Si193 13.83 6.00 18.90; Br194 11.86 5.37 18.22; Br195 13.57 7.50 20.47; Br196 15.03 4.34 19.64; Br197 15.09 7.10 17.36", "saddle 1": "Al16 10.95 3.89 14.60; Al44 14.52 7.29 14.66; Al45 14.47 3.82 14.86; F100 12.70 4.12 14.46; F101 10.70 5.58 14.99; F102 10.56 4.15 12.91; F103 9.30 3.54 15.12; F104 11.23 2.15 14.44; F183 14.29 4.14 16.50; Si193 13.29 5.42 18.42; Br194 11.57 4.23 17.56; Br195 12.25 6.78 19.79; Br196 14.57 4.08 19.56; Br197 14.70 6.91 17.37", "saddle 2": "Al16 10.97 3.81 14.82; Al44 14.56 7.35 14.63; Al45 14.44 3.84 14.72; F100 12.74 4.12 14.37; F101 10.77 5.58 15.06; F102 10.61 4.11 13.01; F103 9.22 3.54 15.05; F104 11.20 2.07 14.36; F183 14.13 4.38 16.50; Si193 13.92 5.23 17.93; Br194 11.47 3.37 17.12; Br195 12.23 6.38 18.61; Br196 14.75 3.86 19.38; Br197 15.41 6.81 17.35", "the path's end": "Al16 10.96 3.79 14.84; Al44 14.57 7.35 14.61; Al45 14.44 3.85 14.74; F100 12.74 4.12 14.39; F101 10.77 5.58 15.06; F102 10.62 4.11 13.02; F103 9.21 3.53 15.02; F104 11.19 2.06 14.35; F183 14.13 4.41 16.54; Si193 14.10 5.26 17.98; Br194 11.42 3.33 17.11; Br195 12.34 6.30 18.62; Br196 14.92 3.84 19.38; Br197 15.55 6.82 17.39", "the deeper bound state": "Al16 10.95 3.83 14.69; Al45 14.46 3.89 14.87; F100 12.70 4.08 14.47; F101 10.77 5.55 15.11; F102 10.59 4.15 12.97; F103 9.23 3.54 15.06; F104 11.20 2.09 14.37; F183 11.25 3.45 16.56; Si193 10.94 3.33 18.20; Br194 14.36 4.71 17.05; Br195 12.45 2.01 18.98; Br196 11.09 5.38 18.88; Br197 8.92 2.60 18.46"}, "run_times": ["search for a molecule's low forms with the learned potential OrbMol-v2, 2 runs (5 atoms): 10 to 11 s each on 8 vCPUs (AMD EPYC, Intel Xeon).", "search for the step's paths with the learned potential PET-MAD and D3(BJ) (197 atoms): 8,092 s on 16 vCPUs (AMD EPYC).", "r²SCAN+rVV10 relaxation, with the learned potential PET-MAD choosing the steps, 13 runs (192 to 197 atoms): 73 to 935 s each on 16 vCPUs (AMD EPYC, Intel Xeon).", "r²SCAN+rVV10 single point, with a search for lower electronic states, 18 runs (192 to 197 atoms): 75 to 185 s each on 16 vCPUs (AMD EPYC, AMD EPYC 9755, Intel Xeon, Intel Xeon 6975P-C).", "r²SCAN+rVV10 relaxation of a molecule in the DFT code, with the learned potential PET-MAD choosing the steps, 3 runs (5 atoms): 20 to 36 s each on 8 vCPUs (AMD EPYC, Intel Xeon).", "r²SCAN+rVV10 single point of a molecule in the DFT code, with a search for lower electronic states, 5 runs (5 atoms): 25 to 41 s each on 8 vCPUs (AMD EPYC, Intel Xeon).", "r²SCAN+rVV10 search for saddles and their ends in the DFT code, with the learned potential PET-MAD choosing the steps, 2 runs (197 atoms): 857 to 879 s each on 16 vCPUs (AMD EPYC).", "rev-vdW-DF2 single point of a molecule in the DFT code, with a search for lower electronic states, 4 runs (5 atoms): 20 to 42 s each on 8 vCPUs (AMD EPYC, Intel Xeon).", "RPBE single point of a molecule in the DFT code, with a search for lower electronic states, 4 runs (5 atoms): 10 to 22 s each on 8 vCPUs (AMD EPYC, Intel Xeon).", "HSE06-D3(BJ) single point of a molecule in the DFT code, with a search for lower electronic states, 2 runs (5 atoms): 27 s each on 8 vCPUs (Intel Xeon).", "ωB97M-V single point of a molecule in the DFT code, with a search for lower electronic states, 2 runs (5 atoms): 99 to 106 s each on 8 vCPUs (Intel Xeon).", "rev-vdW-DF2 single point, with a search for lower electronic states, 4 runs (192 to 197 atoms): 48 to 198 s each on 16 vCPUs (AMD EPYC, Intel Xeon).", "RPBE single point, with a search for lower electronic states, 4 runs (192 to 197 atoms): 39 to 56 s each on 16 vCPUs (AMD EPYC).", "HSE06-D3(BJ) single point, with a search for lower electronic states, 2 runs (192 to 197 atoms): 21 to 22 s each on one H100.", "ωB97M-V single point, with a search for lower electronic states, 3 runs (192 atoms): 36 to 45 s each on one H200.", "rev-vdW-DF2 single points on 6 structures in the DFT code, with a search for lower electronic states (197 atoms): 422 s on 16 vCPUs (AMD EPYC).", "RPBE single points on 6 structures in the DFT code, with a search for lower electronic states (197 atoms): 616 s on 16 vCPUs (Intel Xeon).", "HSE06-D3(BJ) single points on 6 structures in the DFT code, with a search for lower electronic states (197 atoms): 107 s on one H100.", "ωB97M-V single points on 6 structures in the DFT code, with a search for lower electronic states (197 atoms): 265 s on one H100.", "r²SCAN+rVV10 force constants by finite differences in the DFT code, 7 runs (192 to 197 atoms): 584 to 2,947 s each on 16 vCPUs (AMD EPYC, Intel Xeon).", "r²SCAN+rVV10 force constants by finite differences in the DFT code, 2 runs (5 atoms): 205 to 298 s each on 8 vCPUs (Intel Xeon).", "search for bound states with the learned potential PET-MAD and D3(BJ) (197 atoms): 544 s on 16 vCPUs (Intel Xeon).", "ωB97M-V single point, with a search for lower electronic states (197 atoms): 48 s on one H100.", "HSE06-D3(BJ) single point, with a search for lower electronic states, 2 runs (192 atoms): 16 to 18 s each on one H200.", "search for low forms with the learned potential PET-MAD and D3(BJ) (192 atoms): 4,696 s on 16 vCPUs (AMD EPYC).", "r²SCAN+rVV10 relaxation of a molecule in the DFT code, with the learned potential OrbMol-v2 choosing the steps, 2 runs (5 atoms): 16 to 17 s each on 16 vCPUs (AMD EPYC).", "HSE06-D3(BJ) single point of a molecule in the DFT code, with a search for lower electronic states, 2 runs (5 atoms): 11 s each on one H200.", "ωB97M-V single point of a molecule in the DFT code, with a search for lower electronic states (5 atoms): 17 s on one H100.", "ωB97M-V single point of a molecule in the DFT code, with a search for lower electronic states (5 atoms): 17 s on one H200."]}